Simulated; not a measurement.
{"formula": "Ba2Zr7O16", "space_group": "R-3", "property": "large polarons", "method": {"name": "r²SCAN, by Fröhlich's model and Feynman's solution of it, from the band masses, the Born charges and the vibrations at Γ", "program": "dft", "known_error": "In our tests on six simple semiconductors and halides, the electrons' coupling lay within 20% of the value that follows from measurements in five (listed by Devreese, arXiv:cond-mat/0004497) and was half of it in CuCl (whose measured phonon we took from memory), and holes, edges of d or f bands and compounds of Pb, Bi or Po weren't tested."}, "notes": ["Masses are in electron masses, at the polar phonons' energy from each band edge, and α is the Fröhlich coupling. The model leaves out short-range forces, which can trap a carrier whatever its α.", "Here k is in the reciprocal vectors of the cell that is given.", "The remaining notes are on the crystal's structure and ground state.", "The gap in r²SCAN is typically 20 to 30% too narrow, by our tests."], "values": {"electron_frohlich_coupling": 4.35, "electron_polaron_binding_meV": 364, "electron_polaron_mass_m_e": null, "hole_frohlich_coupling": 4.29, "hole_polaron_binding_meV": 358, "hole_polaron_mass_m_e": 13, "mean_longitudinal_polar_phonon_meV": 78}, "structure": {"cell": {"a": 6.479, "c": 27.197}, "sites": [["Ba", "6c", 0, 0, 0.3337], ["Zr", "3a", 0, 0, 0], ["Zr", "18f", 0.0021, 0.3689, 0.8837], ["O", "6c", 0, 0, 0.2342], ["O", "6c", 0, 0, 0.4315], ["O", "18f", 0.0054, 0.2693, 0.9551], ["O", "18f", 0.0132, 0.2889, 0.1374]], "relaxed_in": "r²SCAN", "starting_structure": "a calculated one from the Materials Project"}, "ground_state": {"method": "r²SCAN", "program": "dft", "energy_above_hull_meV_per_atom": 34, "magnetic_order": "none"}, "notes_on_the_results": {"notes": ["ε∞ is 4.60 and ε₀ is 22.2, and 1/ε∞ − 1/ε₀, as a mean over directions, is 0.173. The longitudinal polar modes that screen most lie between 66 and 88 meV.", "Electrons, at a point near k = (0.67, −0.34, 0.18): the conductivity mass is 2.8, and α uses ⟨√m⟩² = 3.7. Summed over the polar modes, α is 4.35, and with a mean phonon of 79 meV the length √(ħ/2mω) is 3.6 Å. The polaron is bound by 364 meV, and its mass is 18. With the band's anisotropy, the coupling adds to the polaron's mass, to first order, as α = 6.23 would in a round band. By direction and band, the masses run from about 1.5 to 350 or more, so one mass stands for them only roughly. The polaron's mass counts as no value, since at so strong a coupling it rises steeply with any error in α, and the carrier may trap itself.", "Holes, at the zone-boundary point k = (0, 0, 1.5): the conductivity mass is 3.5, and α uses ⟨√m⟩² = 3.5. Summed over the polar modes, α is 4.29, and with a mean phonon of 78 meV the length √(ħ/2mω) is 3.7 Å. The polaron is bound by 358 meV, and its mass is 13. With the band's anisotropy, the coupling adds to the polaron's mass, to first order, as α = 5.25 would in a round band. By direction and band, the masses run from about 2.1 to 19 or more, so one mass stands for them only roughly. So heavy a carrier, with so short a length, may really be a small polaron, which this model doesn't describe.", "Each band within 0.12 eV of an edge is calculated out to 0.4 Å⁻¹ from it, and interpolated smoothly between the calculated directions. The conductivity mass is from the carriers' mean squared speed in those bands, by Boltzmann's weights. Their kT is set to two fifths of the phonons' energy, so that a parabolic band's current would be carried at that energy.", "For the coupling and the range of masses, a band is taken as a parabola in each direction, which understates α and the polaron's mass where it flattens further out. Where it doesn't reach the phonons' energy, the parabola is fitted where it comes nearest to that, and is rough. In the coupling, a split-off band counts by its Boltzmann factor at 300 K, or is left out if it's over 0.04 eV away and flat in some direction. A polaron's mass is the conductivity mass times the factor that Feynman's whole solution gives for the ellipsoid that best fits its band."]}, "run_times": {"this_property": ["r²SCAN DFPT Γ-point phonons, permittivity and Born charges with their ground state (25 atoms, 32 k-points, 32-point k-mesh for the density and further k-points of its own for the field's response): 55 s on 16 vCPUs (Intel Xeon).", "r²SCAN single point with band energies, 3 runs (25 atoms, 32 k-points): from 10 s (bands at 77 k-points) to 34 s (bands at 393 k-points) on 16 vCPUs, summing to 72 s.", "r²SCAN single point with band energies (25 atoms, 32 k-points, bands at 1 k-point): 9 s on 4 vCPUs (AMD EPYC).", "Together these used 34 vCPU-minutes."]}}